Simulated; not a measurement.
{"formula": "Ta14AuS2", "space_group": "R-3", "property": "surface energy and work function", "of": {"face": "(1 0 -1 1)", "termination": "half a plane of Au, with Ta at 0.25 Å beneath it as cut"}, "method": {"name": "r²SCAN on a slab", "program": "dft", "known_error": "In our r²SCAN tests, work functions were 0.2 eV too low on average and up to 0.7 (37 faces of 16 crystals), and five elements' mean surface energies within 21% of measurement; compounds' are untested."}, "notes": ["The surface stress is rough: in our test on one face of a metal, it went from 0.8 to 1.9 N/m with the mesh and the thickness.", "The cut leaves half of one plane on each side, and a face that ends in a whole plane can have very different values.", "The slab is bare and stoichiometric. A learned potential (PET-OMat) chose its cut and starting positions, from which r²SCAN relaxed it. A reconstruction may have been missed, and no other thickness was tried.", "The values leave out spin–orbit coupling."], "values": {"surface_energy_J_per_m2": 2.54, "work_function_eV": 4.03, "tensile_surface_stress_averaged_over_directions_N_per_m": 2.8, "outer_atoms_move_out_from_slab_middle_A": {"Au": -0.19}}, "structure": {"cell": {"a": 7.437, "c": 18.39}, "sites": [["Ta", "6c", 0, 0, 0.4198], ["Ta", "18f", 0.0057, 0.2598, 0.7046], ["Ta", "18f", 0.0337, 0.7639, 0.1249], ["Au", "3a", 0, 0, 0], ["S", "6c", 0, 0, 0.2111]], "relaxed_in": "r²SCAN", "starting_structure": "a calculated one from the Materials Cloud three-dimensional crystals database, as copied in the data set Massive Atomic Diversity", "slab": {"atoms": 68, "thickness_A": 12.2, "surface_cell": {"a": 7.48, "b": 12.91, "gamma": 90.4}}}, "ground_state": {"method": "r²SCAN", "program": "dft", "energy_above_hull_meV_per_atom": 3, "magnetic_order": "none"}, "notes_on_the_results": {"notes": ["The cut breaks 39.3 Ta–Ta (2.62 to 3.33 Å), 12.4 Ta–Au (2.86 to 2.98 Å) and 8.3 Ta–S (2.47 to 2.99 Å) bonds per nm², for the two new faces together.", "Another cut of this face gives 2.43 J/m², as the mean of its two sides.", "Another cut of this face gives 2.48 J/m², as the mean of its two sides."]}, "run_times": {"this_property": ["The learned potential PET-OMat, first guess at the structure, which DFT may not use (17 atoms): 12 s on 4 vCPUs (AMD EPYC).", "The learned potential PET-OMat, screening and relaxations of candidate slabs, 5 runs: from 58 s (at most 112 atoms, 1 face) to 4.5 min (at most 112 atoms, 15 faces) on 16 vCPUs (AMD EPYC), summing to 10 min.", "r²SCAN relaxation in a fixed cell, 6 runs (cell with vacuum): from 40 s (34 atoms, 25 k-points, 5 steps) to 5.2 min (68 atoms, 15 k-points, 8 steps) on 16 vCPUs (Intel Xeon), summing to 14 min.", "r²SCAN single point, 10 runs: from 32 s (34 atoms, 64 k-points, cell with vacuum) to 4.4 min (68 atoms, 40 k-points, cell with vacuum) on 16 vCPUs, summing to 21 min.", "Together these used 12 vCPU-hours.", "These runs were for 6 cuts of its faces together."]}}